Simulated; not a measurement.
{"title": "HF breaking the last Hf–O back bond of (*O)HfF₃, on α-cristobalite SiO₂(101) with 4.9 single silanols per nm² (after 2 HF)", "sort": "cleavage of the last back bond", "process": "chemical etching, by neutral molecules or atoms in a vacuum, with no ions, light or solvent", "equation": "(*O)HfF₃ + HF(g) → *OH + HfF₄(g)", "notation": "A star marks an atom that is bound to the rest of the solid, a dot a dangling bond, and (g) one molecule or atom in the gas.", "surface": "α-cristobalite SiO₂(101) with 4.9 single silanols per nm². Hf took the place of the reacting Si atom. On the reacting Hf atom, F took the place of OH. The surface had already been through (*O)₃HfF + HF(g) → (*O)₂HfF₂···*OH. Then came (*O)₂HfF₂ + HF(g) → (*O)HfF₃ + *OH. Each earlier step gave the lowest such product that a search found, whatever its barrier. The reacting atom also has a dative bond to *OH, which the step's equation leaves out. The reacting atom also has a dative bond to *OH, which the step's equation leaves out.", "molecules": ["HF, hydrogen fluoride"], "series": [{"series": "A molecule breaks one of a surface atom's bonds (the proton's relay: none; the surface: α-cristobalite SiO₂(101) with 4.9 single silanols per nm²; the site: 1; the bond: to *O (a back bond); the atom's end groups: F₃; the atom's bonds to the solid: 1; the earlier steps: 2 × HF; the reacting element: Hf)", "what_changes": "the etchant", "here": "HF"}, {"series": "A molecule breaks one of a surface atom's bonds (the etchant: HF; the surface: α-cristobalite SiO₂(101) with 4.9 single silanols per nm²; the site: 1; the bond: to *O (a back bond); the atom's end groups: F₃; the atom's bonds to the solid: 1; the earlier steps: 2 × HF; the reacting element: Hf)", "what_changes": "the proton's relay", "here": "none"}, {"series": "A molecule breaks one of a surface atom's bonds (the etchant: HF; the proton's relay: none; the surface: α-cristobalite SiO₂(101) with 4.9 single silanols per nm²; the site: 1; the bond: to *O (a back bond); the atom's end groups: F₃; the atom's bonds to the solid: 1; the earlier steps: 2 × HF)", "what_changes": "the reacting element", "here": "Hf"}, {"series": "A molecule breaks one of a surface atom's bonds (the etchant: HF; the proton's relay: none; the surface: α-cristobalite SiO₂(101) with 4.9 single silanols per nm²; the site: 1; the atom's end groups at first: F; the reacting element: Hf; the kind of bond: one to the solid; the earlier steps' gas: HF)", "what_changes": "the number of earlier steps on that atom", "here": "2, (*O)HfF₃, bond to *O (a back bond)"}], "method": {"slab": "The slab was cut from the bulk crystal, with two sheets of tetrahedra. Its lowest layers are held at the bulk's places, and their cut bonds are capped with H. Its top was annealed with the learned potential PET-MAD-S 1.6, and r²SCAN+rVV10 then chose among several forms. For this record DFT relaxed all but the 40 held atoms of the slab's 115 (HfSi₃₁H₁₇O₆₃F₃), in a periodic cell of 12.86 by 12.86 Å at 99° (1.63 nm²) that is 22.5 Å high. The cell's sides and the held atoms' places were set beforehand, with our DFT code, another plane-wave PAW code.", "dft": "Plane-wave PAW DFT in VASP 6.6.1, with a cutoff of 500 eV, the Γ point alone, Gaussian smearing of 0.01 eV and a dipole correction. Each gas is one molecule in a box, at the same cutoff. The PAW datasets are VASP's F_GW_new, H_GW, Hf_sv_GW, O_GW_new and Si, whose projectors are applied in real space on slabs. Structures were converged on r²SCAN+rVV10's own forces, to 0.03 eV/Å unless a doubt says otherwise, by our optimiser, in which a learned potential only chooses the next point. Each energy is then a single point from a fresh start, with its total moment held at a whole number. Where a closed shell on a slab had orbitals that polarise easily, or a narrow gap, a start with opposed moments was tried too, and a triplet if that won, if the gap was narrow or, in r²SCAN+rVV10, if one atom had filled and empty levels close together. A molecule with a small gap was tried at other total moments. Other methods began from r²SCAN+rVV10's moments, and on a slab kept an open shell's total. The lowest state is given, and that search can miss a lower one. The values in HSE06-D3(BJ), rev-vdW-DF2 and RPBE are such single points on r²SCAN+rVV10's structures, and not those methods' own minima or saddles. RPBE has no dispersion term, so can put a state that dispersion binds, as it does a large adsorbed molecule, far too high. Short launches in RPBE start each run, seed its spins, and print the charges of r²SCAN+rVV10's orbitals, which they then hold still. Their energies and forces, of which VASP can warn, aren't used. HSE06's exact exchange is on VASP's coarser grid (PRECFOCK = Fast), which by an estimate puts about 1% of such cases off by 0.02 to 0.05 eV, or over 10% of a small value.", "search": "Paths were searched with the potential PET-MAD (PET-MAD-S 1.6, learned from r²SCAN without spin), with D3(BJ) added. From 1 choice of reacting atoms it relaxed 151 poses with the bonds half made, tried to climb from 3 of them to saddles, and drove the bonds from 16 other starts, and found 10 paths, repeats included. 5 of the lowest paths were then tried in DFT. The record gives one that runs downhill from the gas if there is one, and otherwise the lowest, preferring those without side reactions. Each saddle has a negative curvature in DFT, and was followed down on both sides. A lower path, or another reaction altogether, may exist. Any barrier between the gas and the path's start wasn't searched for in DFT. Beside those counts, a second search from 21 new starts, with another learned potential, offered DFT two further paths. The path that is given came from it. The lowest product was also sought by a second search, from new starts.", "zero_point_terms": "They are harmonic, from the vibrations of 14 atoms at and around the reacting bonds, with all the others held. DFT's are from central differences of 0.03 Å, which soften the turning of an X–H, so that a free H₂'s or HF's reads up to about 200i cm⁻¹. "}, "known_errors": ["Where 17 saddles from the same search were set against experiments, mostly for small molecules on silicon and metals, r²SCAN+rVV10's energy from the gas was off by 0.38 eV on average (70% of their mean size), and too low in 16. Against seven measured activation energies of eliminations from silanes, halodisilanes and germanes in the gas, r²SCAN+rVV10 with zero-point terms was off by 0.18 eV on average (8%), and missed our mark on the changes between like reactions (0.28 eV off, or about 100% of their mean size). On those molecules ωB97M-V (7%) and CCSD(T) (5%) met our marks. The highest step of one atom's removal didn't predict the measured activation energies of eight whole etches of Si and SiO₂, and missed our mark. Three of those, all by halogens or their atoms, had a stage for which no path to a stable product was found, and the other five were off by 0.8 eV on average (about 80%). These checks, and any counts of repeated searches, are from calculations in our DFT code, another code. The quickest 26 of 28 steps that were searched afresh in both codes had the same sort of outcome, though in one a search found only a part of the path. Their r²SCAN+rVV10 barriers and other energies differed by a mean 0.018 eV (under 2%), and by at most 0.05 eV but for two reaction energies (0.13 and 0.28 eV), whose searches probably found different products. The other 2 weren't compared.", "In a random 44 steps with a whole barrier, a harder search from another seed moved that by a mean 0.04 eV (3%), and lowered no highest saddle by over 0.05 eV, but in two it found only a barrier 0.3 or 0.5 eV (5 or 48%) higher. Of eight with a partial or stray path, it lowered one by 1.05 eV (75% of those barriers' mean). Of 11 with no barrier, it gave a saddle in one. ", "Energies are electronic ones, extrapolated to no smearing, with no zero-point, thermal or entropy terms and no spin–orbit coupling. They hold for this slab and coverage, and the slab's size wasn't varied for this case.", "A surface that earlier steps prepared may not be in its lowest form. "], "reacting_bonds": {"mechanism_searched": "The reacting Hf atom gains F, and the O atom from which it parts gains H.", "site_and_mechanism": "directly", "bonds_to_form": ["Hf81–F116", "O78–H117"], "bonds_to_break": ["F116–H117", "Hf81–O78"], "bonds_free_to_break_or_stay": ["Hf81–O57", "Hf81–O98"]}, "outcome": "Three saddles were found on the path. The step's largest rise is from the path's end to the products apart.", "values": [{"quantity": "barrier", "definition": "The energy of saddle 3 less that of the adsorbed complex. It's the path's largest rise from a minimum to a later saddle. The path itself starts 0.24 eV above the latter, and no barrier between those two was calculated.", "eV": {"r²SCAN+rVV10": 0.49, "HSE06-D3(BJ)": 0.67, "rev-vdW-DF2": 0.59, "RPBE": 0.8}}, {"quantity": "saddle's energy from the gas", "definition": "The energy of saddle 3 less that of the reactants apart. It's negative where the saddle lies below the gas's level.", "eV": {"r²SCAN+rVV10": -0.26, "HSE06-D3(BJ)": -0.03, "rev-vdW-DF2": -0.1, "RPBE": 0.36}}, {"quantity": "reverse barrier", "definition": "The energy of saddle 3 less that of the path's end. It's the largest such rise on the way back from the path's end.", "eV": {"r²SCAN+rVV10": 0.5, "HSE06-D3(BJ)": 0.55, "rev-vdW-DF2": 0.55, "RPBE": 0.69}}, {"quantity": "largest rise", "definition": "Each method's own largest rise from one state to a later one, between the reactants and the products, among the states that it calculated. In r²SCAN+rVV10 it's from the path's end to the products apart.", "eV": {"r²SCAN+rVV10": 1.72, "HSE06-D3(BJ)": 1.67, "rev-vdW-DF2": 1.37, "RPBE": 0.8}}, {"quantity": "adsorption energy", "definition": "The energy of the adsorbed complex less that of the reactants apart. It's negative where the gas binds, before it reacts. Only places near the reacting sites were searched.", "eV": {"r²SCAN+rVV10": -0.75, "HSE06-D3(BJ)": -0.7, "rev-vdW-DF2": -0.69, "RPBE": -0.44}}, {"quantity": "reaction energy", "definition": "The energy of the products apart less that of the reactants apart. It's negative where the step releases energy. The surface after was relaxed from this path's end, and may not be in its lowest form.", "eV": {"r²SCAN+rVV10": 0.96, "HSE06-D3(BJ)": 0.97, "rev-vdW-DF2": 0.69, "RPBE": -0.18}}, {"quantity": "reaction energy to the lowest product found", "definition": "The same equation's energy, to the lowest product of a separate search over sites and conformers, which a learned potential proposed and DFT relaxed. No path to that product was calculated. This case's series take this value. Its route or site: directly. In it O57 is bonded to H113 and Si53; O78 is bonded to H117 and Si54; O98 is bonded to H102 and Si74; H117 is bonded to O78.", "eV": {"r²SCAN+rVV10": 0.84, "HSE06-D3(BJ)": 0.86, "rev-vdW-DF2": 0.57, "RPBE": -0.24}, "agreement": "The slab's 3 methods with dispersion agree on the sign, and span 0.29 eV, or 35% of r²SCAN+rVV10's value. RPBE, without dispersion, has the opposite sign to r²SCAN+rVV10."}, {"quantity": "reaction energy before anything leaves", "definition": "The energy of the path's end less that of the reactants apart.", "eV": {"r²SCAN+rVV10": -0.76, "HSE06-D3(BJ)": -0.58, "rev-vdW-DF2": -0.65, "RPBE": -0.33}}, {"quantity": "desorption energy of what leaves", "definition": "The energy of the products apart less that of the path's end. It includes the surface's relaxation afterwards, and no barrier to it was searched for.", "eV": {"r²SCAN+rVV10": 1.72, "HSE06-D3(BJ)": 1.55, "rev-vdW-DF2": 1.34, "RPBE": 0.14}}], "notes": ["The path was built on another form of the surface, to which the potential relaxed it. In DFT that lies 0.18 eV below the prepared one, whose place it takes as the reference.", "Where two minima follow each other on the path, the saddle between them wasn't located. They can differ in conformation or in bonding."], "states": {"about": "All of these are r²SCAN+rVV10's, unless a key names another method. An atom's number is its place in the cell, and a bonded neighbour is any atom within about 1.3 times the sum of the covalent radii, which at a saddle can be a mere contact. Energies count from the surface before the step, with any arriving gas far away. An imaginary wavenumber is from DFT's curvature along a direction that the optimiser's model gave, so its size is roughly a lower limit. Stiff vibrations are the harmonic ones above 1300 cm⁻¹, of the atoms around the reacting bonds alone. A slab's gap and edges are those of the whole thin slab at its k-points, surface states and underside included, so they aren't the material's own. Where a molecule has no bound empty level, its LUMO is a state of its box. The dipole is the whole cell's, and is positive where its positive end is on top. Bader's charges are from VASP's smooth valence density, in basins that critic2 found, and in tests lay up to 0.23 e from those of our DFT code (about 6% of Si's, and 10% of H's). ", "in_order": [{"state": "the surface before the step", "is": "a minimum", "lengths_Å": {"Hf81–O78": 1.99, "Hf81–O57": 2.34, "Hf81–O98": 3.7}, "stiff_vibrations_per_cm": [3719, 3779], "bonded_neighbours_Å": {"O57": "H113 0.97, Si53 1.66, Hf81 2.34", "O78": "Si54 1.60, Hf81 1.99", "Hf81": "F111 1.91, F112 1.95, F114 1.97, O78 1.99, O85 2.27, O57 2.34", "O98": "H102 0.96, Si74 1.62"}, "bader_charges_e": {"O57": -1.48, "O78": -1.49, "Hf81": 2.75, "O98": -1.46}, "gap_eV": {"r²SCAN+rVV10": 6.59, "HSE06-D3(BJ)": 7.76}, "band_edges_from_the_vacuum_eV": {"r²SCAN+rVV10": {"highest_filled": -8.51, "lowest_empty": -1.92}, "HSE06-D3(BJ)": {"highest_filled": -9.44, "lowest_empty": -1.68}}, "dipole_e_Å": -0.5, "angles_deg": {"Hf81–O78–Si54": 153}}, {"state": "the arriving gas", "is": "a molecule of HF", "lengths_Å": {"F116–H117": 0.92}, "stiff_vibrations_per_cm": [4055], "bonded_neighbours_Å": {"F116": "H117 0.92", "H117": "F116 0.92"}, "bader_charges_e": {"F116": -0.77, "H117": 0.77}, "homo_lumo_gap_eV": {"r²SCAN+rVV10": 9.72, "HSE06-D3(BJ)": 10.73}}, {"state": "the adsorbed complex", "is": "a minimum off the path, the lowest that was found with the gas whole, which may lie at another site", "energy_eV": -0.75, "lengths_Å": {"F116–H117": 0.97, "H117–O105": 1.52, "F116–H104": 1.76}, "stiff_vibrations_per_cm": [2988, 3714, 3791], "bonded_neighbours_Å": {"H104": "O100 0.97", "O105": "H108 0.97, Si82 1.65", "F116": "H117 0.97", "H117": "F116 0.97"}, "bader_charges_e": {"H104": 0.74, "O105": -1.45, "F116": -0.8, "H117": 0.77, "sum over the atoms from the gas": -0.04}, "gap_eV": {"r²SCAN+rVV10": 6.57, "HSE06-D3(BJ)": 7.74}, "dipole_e_Å": -0.51}, {"state": "the path's start", "is": "a minimum", "energy_eV": -0.51, "lengths_Å": {"Hf81–F116": 3.49, "O78–H117": 4.04, "F116–H117": 0.95, "Hf81–O78": 2.0, "Hf81–O57": 2.26, "Hf81–O98": 3.82}}, {"state": "saddle 1", "is": "a saddle", "energy_eV": -0.34, "lengths_Å": {"Hf81–F116": 2.85, "O78–H117": 3.08, "F116–H117": 0.94, "Hf81–O78": 2.02, "Hf81–O57": 2.32, "Hf81–O98": 3.62}, "angles_deg": {"H117–F116–Hf81": 71, "O78–Hf81–F116": 76, "O57–Hf81–F116": 136, "O98–Hf81–F116": 98, "F116–H117–O78": 80, "Hf81–O78–H117": 60}, "stiff_vibrations_per_cm": [3590, 3701, 3806], "bonded_neighbours_Å": {"O57": "H113 0.97, Si53 1.67, Hf81 2.32", "O78": "Si54 1.60, Hf81 2.02", "Hf81": "F114 1.92, F112 1.95, F111 1.96, O78 2.02, O85 2.27, O57 2.32", "O98": "H102 0.96, Si74 1.63", "F116": "H117 0.94", "H117": "F116 0.94"}, "bader_charges_e": {"O57": -1.46, "O78": -1.5, "Hf81": 2.76, "O98": -1.48, "F116": -0.8, "H117": 0.78}, "gap_eV": {"r²SCAN+rVV10": 6.58, "HSE06-D3(BJ)": 7.77}, "dipole_e_Å": -0.55}, {"state": "intermediate 1", "is": "a minimum", "energy_eV": -0.4, "lengths_Å": {"Hf81–F116": 2.38, "O78–H117": 3.04, "F116–H117": 0.95, "Hf81–O78": 2.02, "Hf81–O57": 2.31, "Hf81–O98": 3.72}}, {"state": "intermediate 2", "is": "a minimum", "energy_eV": -0.62, "lengths_Å": {"Hf81–F116": 2.45, "O78–H117": 2.44, "F116–H117": 0.95, "Hf81–O78": 1.99, "Hf81–O57": 2.42, "Hf81–O98": 3.93}}, {"state": "saddle 2", "is": "a saddle", "energy_eV": -0.43, "lengths_Å": {"Hf81–F116": 2.21, "O78–H117": 1.18, "F116–H117": 1.17, "Hf81–O78": 2.17, "Hf81–O57": 2.32, "Hf81–O98": 4.24}, "angles_deg": {"H117–F116–Hf81": 76, "O78–Hf81–F116": 61, "O57–Hf81–F116": 128, "O98–Hf81–F116": 92, "F116–H117–O78": 145, "Hf81–O78–H117": 78}, "imaginary_wavenumber_per_cm": 242, "stiff_vibrations_per_cm": [1737, 3621, 3679], "bonded_neighbours_Å": {"O57": "H113 0.97, Si53 1.68, Hf81 2.32", "O78": "H117 1.18, Si54 1.63, Hf81 2.17", "Hf81": "F114 1.92, F111 1.94, F112 1.95, F116 2.21, O78 2.17, O85 2.27, O57 2.32, H117 2.24", "O98": "H102 0.97, Si74 1.61", "F116": "H117 1.17, Hf81 2.21", "H117": "F116 1.17, O78 1.18, Hf81 2.24"}, "bader_charges_e": {"O57": -1.45, "O78": -1.5, "Hf81": 2.77, "O98": -1.51, "F116": -0.76, "H117": 0.69}, "gap_eV": {"r²SCAN+rVV10": 6.46, "HSE06-D3(BJ)": 7.63}, "dipole_e_Å": -0.61}, {"state": "intermediate 3", "is": "a minimum", "energy_eV": -0.51, "lengths_Å": {"Hf81–F116": 2.01, "O78–H117": 0.98, "F116–H117": 1.77, "Hf81–O78": 2.29, "Hf81–O57": 2.34, "Hf81–O98": 4.35}}, {"state": "intermediate 4", "is": "a minimum", "energy_eV": -0.4, "lengths_Å": {"Hf81–F116": 2.02, "O78–H117": 0.98, "F116–H117": 1.83, "Hf81–O78": 2.4, "Hf81–O57": 2.29, "Hf81–O98": 4.17}}, {"state": "saddle 3", "is": "a saddle", "energy_eV": -0.26, "lengths_Å": {"Hf81–F116": 1.93, "O78–H117": 0.98, "F116–H117": 2.15, "Hf81–O78": 2.73, "Hf81–O57": 2.27, "Hf81–O98": 4.33}, "angles_deg": {"H117–F116–Hf81": 87, "O78–Hf81–F116": 68, "O57–Hf81–F116": 136, "O98–Hf81–F116": 74, "F116–H117–O78": 114, "Hf81–O78–H117": 84}, "stiff_vibrations_per_cm": [3449, 3551, 3721], "bonded_neighbours_Å": {"O57": "H113 0.97, Si53 1.68, Hf81 2.27", "O78": "H117 0.98, Si54 1.66", "Hf81": "F114 1.93, F116 1.93, F111 1.98, F112 2.01, O85 2.25, O57 2.27", "O98": "H102 0.98, Si74 1.61", "F116": "Hf81 1.93", "H117": "O78 0.98"}, "bader_charges_e": {"O57": -1.44, "O78": -1.49, "Hf81": 2.77, "O98": -1.52, "F116": -0.7, "H117": 0.69}, "gap_eV": {"r²SCAN+rVV10": 6.26, "HSE06-D3(BJ)": 7.46}, "dipole_e_Å": -0.8}, {"state": "the path's end", "is": "a minimum", "energy_eV": -0.76, "lengths_Å": {"Hf81–F116": 1.88, "O78–H117": 0.99, "F116–H117": 3.62, "Hf81–O78": 3.59, "Hf81–O57": 2.44, "Hf81–O98": 5.0}, "stiff_vibrations_per_cm": [3282, 3736, 3744], "bonded_neighbours_Å": {"O57": "H113 0.97, Si53 1.65, Hf81 2.44", "O78": "H117 0.99, Si54 1.63", "Hf81": "F116 1.88, F114 1.95, F112 1.96, F111 2.04, O85 2.21, O57 2.44", "O98": "H102 0.97, Si74 1.62", "F116": "Hf81 1.88", "H117": "O78 0.99"}, "bader_charges_e": {"O57": -1.49, "O78": -1.51, "Hf81": 2.77, "O98": -1.48, "F116": -0.66, "H117": 0.72}, "gap_eV": {"r²SCAN+rVV10": 6.63, "HSE06-D3(BJ)": 7.8}, "dipole_e_Å": -0.63}, {"state": "the surface after the step", "is": "a minimum", "lengths_Å": {"O78–H117": 0.97}, "stiff_vibrations_per_cm": [3637, 3728, 3840], "bonded_neighbours_Å": {"O57": "H113 0.97, Si53 1.61", "O78": "H117 0.97, Si54 1.64", "O98": "H102 0.96, Si74 1.64", "H117": "O78 0.97"}, "bader_charges_e": {"O57": -1.5, "O78": -1.48, "O98": -1.47, "H117": 0.69}, "gap_eV": {"r²SCAN+rVV10": 6.32, "HSE06-D3(BJ)": 7.29}, "band_edges_from_the_vacuum_eV": {"r²SCAN+rVV10": {"highest_filled": -7.64, "lowest_empty": -1.32}, "HSE06-D3(BJ)": {"highest_filled": -8.57, "lowest_empty": -1.28}}, "dipole_e_Å": 0.26}, {"state": "the leaving gas", "is": "a molecule of HfF₄", "lengths_Å": {"Hf81–F116": 1.89}, "bonded_neighbours_Å": {"Hf81": "F111 1.89, F114 1.89, F112 1.89, F116 1.89", "F116": "Hf81 1.89"}, "bader_charges_e": {"Hf81": 2.7, "F116": -0.68}, "homo_lumo_gap_eV": {"r²SCAN+rVV10": 9.31, "HSE06-D3(BJ)": 10.44}}]}, "structures": {"about": "Positions in Å of the reacting groups and the atoms that hold them, with the vacuum along +z. The minima and saddles are r²SCAN+rVV10's. The slab is periodic in its plane, so two bonded atoms may be printed a cell apart.", "the path's start": "Si53 6.36 9.87 11.31; Si54 2.52 13.08 11.30; O57 5.42 11.19 11.72; Si74 1.19 10.60 12.32; O78 3.61 13.04 12.46; Hf81 4.95 12.20 13.69; O85 6.45 13.70 12.99; O98 1.26 11.24 13.81; H102 2.03 10.95 14.32; F111 4.61 13.42 15.18; F112 3.89 10.65 14.24; H113 5.00 11.66 10.98; F114 6.53 11.39 14.45; F116 6.71 14.72 15.35; H117 5.86 14.35 15.55", "saddle 1": "Si53 6.30 9.95 11.32; Si54 2.50 13.14 11.28; O57 5.42 11.33 11.65; Si74 1.18 10.67 12.35; O78 3.56 13.19 12.48; Hf81 4.86 12.26 13.71; O85 6.11 13.92 12.80; O98 1.35 11.37 13.81; H102 1.96 10.97 14.44; F111 3.78 12.65 15.30; F112 4.23 10.42 13.84; H113 5.33 11.96 10.92; F114 6.57 11.95 14.51; F116 4.62 14.88 14.79; H117 4.10 14.29 15.31", "saddle 2": "Si53 6.42 9.97 11.36; Si54 2.64 13.18 11.35; O57 5.47 11.31 11.71; Si74 1.25 10.54 12.39; O78 3.93 13.38 12.32; Hf81 5.01 12.20 13.79; O85 6.74 13.42 12.97; O98 0.95 10.99 13.91; H102 1.70 11.32 14.42; F111 3.29 11.94 14.65; F112 5.25 10.28 14.02; H113 5.45 11.98 11.00; F114 6.23 12.51 15.24; F116 4.46 14.29 14.30; H117 4.05 14.14 13.21", "saddle 3": "Si53 6.47 9.91 11.37; Si54 2.55 13.11 11.27; O57 5.47 11.17 11.84; Si74 1.29 10.58 12.32; O78 3.67 13.26 12.49; Hf81 5.51 11.91 13.99; O85 6.26 13.66 12.80; O98 1.24 11.26 13.79; H102 2.10 11.20 14.25; F111 3.76 11.04 14.30; F112 6.04 10.02 14.39; H113 5.26 11.82 11.15; F114 7.21 12.22 14.85; F116 4.69 13.35 14.98; H117 3.30 13.53 13.35", "the path's end": "Si53 6.48 9.73 11.36; Si54 2.66 13.13 11.29; O57 5.48 10.82 12.10; Si74 1.42 10.54 12.37; O78 3.87 13.40 12.35; Hf81 6.36 11.63 14.23; O85 6.38 13.31 12.80; O98 1.39 11.14 13.87; H102 2.24 11.21 14.33; F111 4.32 11.80 14.22; F112 6.40 9.79 14.89; H113 4.52 10.78 11.96; F114 8.28 11.95 14.24; F116 6.24 12.55 15.86; H117 3.80 12.91 13.20"}, "run_times": ["r²SCAN+rVV10 relaxation in VASP, with the learned potential PET-MAD choosing the steps (111 atoms): 1,388 s on 16 vCPUs (AMD EPYC).", "r²SCAN+rVV10 single point in VASP, after a rough start in RPBE, 28 runs (111 to 117 atoms): 210 to 434 s each on 32 vCPUs (AMD EPYC, Intel Xeon).", "search for the lowest product with the learned potential PET-MAD and D3(BJ), 4 runs (113 to 117 atoms): 410 to 671 s each on 16 vCPUs (AMD EPYC).", "r²SCAN+rVV10 relaxation in VASP, with the learned potential PET-MAD choosing the steps, 18 runs (111 to 117 atoms): 241 to 1,342 s each on 32 vCPUs (AMD EPYC, Intel Xeon).", "r²SCAN+rVV10 relaxation of a molecule in VASP, with the learned potential PET-MAD choosing the steps, 3 runs (2 to 5 atoms): 112 to 233 s each on 8 vCPUs (AMD EPYC, Intel Xeon).", "r²SCAN+rVV10 single point of a molecule in VASP, after a rough start in RPBE, 3 runs (2 to 5 atoms): 94 to 157 s each on 8 vCPUs (AMD EPYC, Intel Xeon).", "relaxations with the learned potential PET-MAD and D3(BJ) (115 atoms): 1,030 s on 8 vCPUs (AMD EPYC).", "search for the step's paths with the learned potential PET-MAD and D3(BJ) (117 atoms): 5,456 s on 16 vCPUs (AMD EPYC).", "starts for a second search with the learned potential PET-MAD and D3(BJ) (117 atoms): 693 s on 8 vCPUs (AMD EPYC).", "searches for saddles and their ends with a learned potential, and not DFT (117 atoms): 135 s on one shared H100.", "single points on a second search's paths with the learned potential PET-MAD and D3(BJ) (117 atoms): 601 s on 4 vCPUs (AMD EPYC).", "r²SCAN+rVV10 search for saddles and their ends in VASP, with the learned potential PET-MAD choosing the steps (117 atoms): 12,308 s on 32 vCPUs (Intel Xeon).", "first guesses at the step's saddles with the learned potential PET-MAD and D3(BJ) (117 atoms): 668 s on 16 vCPUs (AMD EPYC).", "relaxations with a learned potential, and not DFT (112 atoms): 51 s on one shared H100.", "checks of the proposed structures with the learned potential PET-MAD and D3(BJ) (117 atoms): 103 s on 8 vCPUs (Intel Xeon).", "rev-vdW-DF2 single point in VASP, after a rough start in RPBE, 8 runs (112 to 117 atoms): 138 to 276 s each on 16 vCPUs (AMD EPYC, Intel Xeon).", "RPBE single point in VASP, after a rough start in RPBE, 8 runs (112 to 117 atoms): 117 to 233 s each on 16 vCPUs (AMD EPYC, Intel Xeon).", "HSE06-D3(BJ) single point in VASP, after a rough start in RPBE, 8 runs (112 to 117 atoms): 247 to 788 s each on 32 vCPUs (AMD EPYC, Intel Xeon).", "rev-vdW-DF2 single point of a molecule in VASP, after a rough start in RPBE, 2 runs (2 to 5 atoms): 34 to 125 s each on 8 vCPUs (AMD EPYC).", "RPBE single point of a molecule in VASP, after a rough start in RPBE, 2 runs (2 to 5 atoms): 20 to 63 s each on 8 vCPUs (AMD EPYC).", "HSE06-D3(BJ) single point of a molecule in VASP, after a rough start in RPBE, 2 runs (2 to 5 atoms): 30 to 117 s each on 8 vCPUs (AMD EPYC).", "r²SCAN+rVV10 force constants by finite differences in VASP, 7 runs (112 to 117 atoms): 4,869 to 9,765 s each on 32 vCPUs (AMD EPYC, Intel Xeon).", "r²SCAN+rVV10 force constants by finite differences in VASP, 2 runs (2 to 5 atoms): 263 to 1,356 s each on 8 vCPUs (AMD EPYC, Intel Xeon)."]}